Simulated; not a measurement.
{"formula": "Ca4CeN4", "space_group": "C2/m", "property": "spin–orbit splittings at the band edges", "method": {"name": "r²SCAN with spin–orbit coupling", "program": "dft", "known_error": "In our tests on 11 semiconductors with no atom heavier than tellurium, r²SCAN's split-off energies were typically 5% under the measured ones (in Carrier and Wei, arXiv:cond-mat/0403409), while its gaps are usually too narrow, and its spin splittings have had only one test against measurement (Sakano et al., arXiv:1205.3005)."}, "notes": ["The bands, and so the gap, were made self-consistent with spin–orbit coupling, with no atom moved.", "The crystal has an inversion, which with time reversal keeps every level twofold, so no band's spins are split.", "Coordinates of k are in the reciprocal axes of the conventional cell."], "structure": {"cell": {"a": 11.791, "b": 3.59, "c": 8.854, "beta": 121.24}, "sites": [["Ca", "4i", 0.2046, 0, 0.8184], ["Ca", "4i", 0.3752, 0, 0.6203], ["Ce", "2a", 0, 0, 0], ["N", "4i", 0.2117, 0, 0.2953], ["N", "4i", 0.417, 0, 0.1]], "relaxed_in": "r²SCAN", "starting_structure": "a calculated one from the Alexandria database"}, "values": {"r²SCAN_gap_without_the_coupling_eV": 0.63, "r²SCAN_gap_with_the_coupling_eV": 0.62, "valence_top_at": "zone-boundary point k = (1, 0, 0)", "conduction_bottom_at": "Γ", "valence_spin_splitting_meV": 0, "valence_spin_splitting_coefficient_α_eV_Å": 0, "conduction_spin_splitting_meV": 0, "conduction_spin_splitting_coefficient_α_eV_Å": 0}, "ground_state": {"method": "r²SCAN", "program": "dft", "energy_above_hull_meV_per_atom": 40, "magnetic_order": "none"}, "notes_on_the_results": {"notes": ["Without the coupling, neither edge is a threefold level that lies clear of the other bands, so no split-off energy is given.", "The remaining notes are on the crystal's structure and ground state.", "At its size, the gap in r²SCAN is typically 20 to 40% too narrow, by our tests, and can be under half the real one."]}, "run_times": {"this_property": ["r²SCAN+SOC single point with band energies (9 atoms, 108 k-points, with a search for the band edges over many further k-points): 14 s on 16 vCPUs (Intel Xeon)."]}}